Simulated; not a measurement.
{"material": "amorphous Hf₀.₆Dy₀.₄O₁.₈ on 4H-SiC", "family": "amorphous insulators on GaN and silicon carbide", "design": {"channel": "4H-SiC", "host": "Hf", "guest": "Dy", "share": 0.4, "nitrogen": 0}, "what": "band alignment of amorphous Hf₀.₆Dy₀.₄O₁.₈ on 4H-SiC(0001)", "method": "The line-up is the mean of 10 stacks in r²SCAN, and the insulator's edges are the median of 6 vibrating cells in dielectric-dependent PBE0. All were quenched with the learned potential PET-MAD. The channel's edges are HSE06's, with spin–orbit coupling. The code is our DFT code, but for the channel's lattice and spin–orbit shift and the permittivity, which are VASP's. The interfaces are abrupt, with no interlayer. A stack has a gap if r²SCAN gives it over 0.3 eV at its one k-point. The others are averaged in, and the barriers are unsound if they are the majority. The optical permittivity is from r²SCAN in VASP.", "check_against_measurements": {"summary": "Barriers for holes were compared with 18 photoemission values from three groups, mostly of simple oxides on GaN. A change of insulator within one group's values was 0.63 eV off, against 1.03 eV for predicting no change, but among the metal oxides alone it was hardly better than predicting no change. Barriers for electrons failed the same check (1.6 eV off, no better than no change), and oxynitrides, the interface's own dipole and the other properties are unchecked.", "properties": {"barrier for holes": {"bar": "missed, with an error in a change of 0.63 eV, where 0.5 was allowed and predicting no change gives 1.03", "least_change_taken_as_resolved": "0.65 eV"}}, "failed": {"barrier for electrons": "an error in a change of 1.63 eV, against a bar of 0.50 and 1.60 for predicting no change"}}, "known_limit": "Against 12 measured cases on GaN and SiC, ten of this method's conduction edges were within about 0.8 eV, as often high as low. MgO's was about 3 eV too low, and that of an oxide of Al and Ti 1.5 eV too high. So a change in the barrier for electrons between insulators was no better than predicting none. Where our DFT code holds a lanthanide's 4f shell in the core, it uses pslibrary's PAW files with an added f projector. That projector was set by agreement with VASP, so a repeat in VASP isn't wholly independent.", "caveats": ["The learned potential treated Dy as Y. DFT has Dy with its 4f shell in the core, so the edges leave out any 4f levels.", "By our own rule, a cell is partly crystallised if its cations' strongest Bragg peak is over half a perfect crystal's. Glassy ones have 0.15 to 0.4 of it, and some lie between.", "The hybrid's gaps of these glasses can miss those of real films by about 2 eV either way. Silica's is 9.9 eV against a measured 8.9 (Afanas'ev and Stesmans, 2000), and MgO's barriers on GaN are 2.3 eV for holes and 0.1 for electrons, against a measured 1.2 and 2.8 (Supardan and colleagues, 2019)."], "against_photoemission": "This very pair wasn't compared. In the check's HfO₂ on 4H-SiC, the insulator's conduction edge over the channel's valence edge is 0.23 eV above one group's measured value, and the barrier for holes is 0.57 eV above one group's measured value. This design may miss by another amount.", "percent_of_stacks_with_a_gap": 100.0, "channel_gap_ev": 3.137, "values": {"electron_barrier_ev": 0.59, "hole_barrier_ev": 2.373, "insulator_gap_ev": 6.1, "density_g_cm3": 8.644, "optical_permittivity": 3.955}, "standard_errors_of_sampling": {"electron_barrier_ev": 0.057, "hole_barrier_ev": 0.058, "insulator_gap_ev": 0.072, "density_g_cm3": 0.093, "optical_permittivity": 0.04}, "partly_crystallised_but_counted_with_the_rest": {"stacks": "3 of 10", "cells_of_the_glass": "0 of 6"}, "definitions": "The barrier for holes is the channel's valence edge less the insulator's, and that for electrons is the insulator's conduction edge less the channel's. By our own rule, the glass's valence edge passes over one filled level for every 20 anions, which in oxides usually puts it 0.2 to 0.7 eV under the highest, and with nitrogen can put it further. Its conduction edge passes over up to as many empty levels that are spread over fewer than ten atoms.", "run_times": ["r²SCAN and HSE06 on the channel's crystal in our DFT code (8 atoms): 8 s on 16 vCPUs (Intel Xeon).", "melt, quench and vibrations of the glass with PET-MAD, 6 runs (98 atoms): 1,122 to 1,716 s each on 4 vCPUs (AMD EPYC, Intel Xeon).", "r²SCAN relaxation of the glass in our DFT code, 6 runs (98 atoms): 154 to 980 s each on 16 vCPUs (Intel Xeon).", "levels of the glass in our DFT code, once with HSE06 and twice with dielectric-dependent PBE0, 6 runs (98 atoms): 552 to 816 s each on 16 vCPUs (AMD EPYC, Intel Xeon).", "melt and quench of the insulator on the channel with PET-MAD, 10 runs (278 atoms): 768 to 1,799 s each on 16 vCPUs (AMD EPYC, Intel Xeon).", "r²SCAN relaxation of the stack in our DFT code, 10 runs (374 atoms): 291 to 615 s each on 16 vCPUs (AMD EPYC, Intel Xeon)."]}